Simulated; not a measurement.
{"formula": "SrCaIrO6", "space_group": "P-31c", "property": "orbital make-up of the electronic states", "method": {"name": "r²SCAN, with Löwdin's projections of the states", "program": "our DFT code", "known_error": "In our tests on 61 crystals, our DFT code and VASP agreed within 0.05 eV on a centre and 1 point on a share nine times in ten, but another choice of orbitals often changes a share by 10 to 60% of itself, and typically moves a centre by 0.1 eV, or by 0.3 for an early metal's d and 0.7 for a metal's p."}, "notes": ["Our DFT code projects the states on free atoms' orbitals, made orthogonal by Löwdin's method, and our own script averages over energy, so counts and shares are approximate.", "A shell's centre is the mean energy of the middle 80% of its filled states, over all its element's atoms, and its marks are the means around their 10% and 90% points. Its count includes its share of the bonds, so a formally empty shell has one too.", "What a shell has below the lowest energy that is counted, as in the 2s bands of N, O and F, is left out, so its count can be short.", "Energies are from the Fermi level, and states are counted down to −12 eV. A shell may have gaps between its marks, so its centre is a mean and needn't be a level. Weight in a distant band can pull a mark far out, and the centre too.", "Densities of states are of both spins, and are converged to about 5%, except beside narrow peaks and in dips. Those at the Fermi level are averaged over about 0.1 eV, so beside a steep edge they take in its tail.", "The rest of the states lies in shells that aren't named, such as most elements' outer s, or in no orbital, as between the atoms. Most metals' empty p shells aren't projected on, so their neighbours' counts and shares take in part of that weight.", "The empty d shells of Sr and Ca are projected on for the shares, and not for the counts.", "The d shells of Sr and Ca are wide enough to take in part of the neighbours' states, so their weight at the Fermi level can be too high.", "These states are calculated without spin–orbit coupling, which would split Ir 5d.", "The remaining notes are on the crystal's structure and ground state.", "Without a U, r²SCAN can turn an insulating oxide or halide with moments into a metal.", "The magnetic orders were compared without spin–orbit coupling, which is strong on Ir, and can change which is lowest.", "r²SCAN can give a metal moments that are too large, or that the real one lacks, and can choose the wrong order."], "caution": "The crystal's structure or ground state is in some doubt; see the notes after the results.", "values": {"filled_shells": {"Ir 5d": {"electrons_per_atom": 5.6, "centre_eV": -6.49, "lower_mark_eV": -6.8, "upper_mark_eV": -4.2}, "O 2p": {"electrons_per_atom": 4.9, "centre_eV": -2.61, "lower_mark_eV": -6.2, "upper_mark_eV": -1.0}}, "states_at_the_fermi_level_per_eV_per_atom": 0.52, "mean_states_per_eV_per_atom_in_ranges_from_the_fermi_level": {"−1.5 to 0 eV": 0.53, "−0.3 to 0 eV": 0.37, "0 to 0.3 eV": 0.58, "0 to 1.5 eV": 0.37}, "shares_at_the_fermi_level_percent": {"O 2p": 58, "Ir 5d": 34, "Sr 4d": 3, "Ca 3d": 2, "the rest": 3}, "states_at_the_fermi_level_per_eV_per_atom_of_its_element": {"Sr 4d": 0.13, "Ca 3d": 0.081, "Ir 5d": 1.6, "O 2p": 0.46}}, "structure": {"cell": {"a": 5.594, "c": 9.994}, "sites": [["Sr", "2b", 0, 0, 0], ["Ca", "2c", "1/3", "2/3", 0.25], ["Ir", "2d", "2/3", "1/3", 0.25], ["O", "12i", 0.0579, 0.3944, 0.6434]], "relaxed_in": "r²SCAN", "starting_structure": "a calculated one from the Alexandria database"}, "ground_state": {"method": "r²SCAN", "program": "our DFT code", "energy_above_hull_meV_per_atom": 164, "magnetic_order": "ferromagnetic"}, "notes_on_the_results": {"notes": ["Within 1.5 eV of the Fermi level the density of states, per eV and atom and averaged over about 0.1 eV, is highest (1.70) at −1.05 eV. It stays above half of that from −1.28 to −0.88 eV. Within 1.5 eV of the Fermi level it is lowest (0.000) at the upper end of that range.", "The remaining notes are on the crystal's structure and ground state.", "The Ir ions lie on a symmetry axis and, by a rough count from the net moment, may have their d level partly filled. Uniform strains that split it led to no clearly lower state, but no run started from a Jahn–Teller distortion that alternates from ion to ion. So r²SCAN could have missed a gap that needs such a distortion, or an order of the orbitals or charges."]}, "run_times": {"this_property": ["Our DFT code, r²SCAN single point with density of states, 2 runs (18 atoms, 256 k-points, 1,372-point k-mesh for the density of states, spin-polarised): 58 s each on 16 vCPUs (AMD EPYC).", "Of these, the runs added for the analysis of the shells (methods run: r²SCAN) used 15 vCPU-minutes.", "Of these, the runs added for the analysis of the Fermi level (methods run: r²SCAN) used 15 vCPU-minutes.", "A calculation may also rest on runs that weren't added for it."]}}